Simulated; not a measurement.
{"formula": "Zn3BeTe4", "space_group": "I-42m", "property": "point defect", "of": {"defect": "Zn on Te's site"}, "method": {"name": "DD-RSH-CAM supercell at one k-point, with the atoms held where r²SCAN+rVV10 left them after a search in PBEsol, and corrected for its size", "program": "VASP 6.6.1, with our DFT code for the band gap and the permittivities, and pydefect 0.10.1 for the correction"}, "notes": ["Charges from +2 to −4 were calculated, in a supercell of 48 atoms whose images lie 11.2 Å apart. There, at one mean-value k-point, away from Γ, VASP relaxed 24 defect structures with PBEsol, and then, with r²SCAN+rVV10, the best at each charge that the defect held. A relaxation stops, often at its first step in the second functional, once it is predicted to gain under 4 meV more in the first or 8 meV in the second, and that gain is counted. One that runs out of steps may have up to 50 meV left. The size correction (after Kumagai and Oba) uses a static permittivity of 9.8 to 9.9 by axis.", "VASP then ran DD-RSH-CAM on seven of the defect's structures and on the perfect cell, with the atoms held. Those are the states that were stable in r²SCAN or might become so, and the hybrid hasn't tested any other charge. The valence-band top is the perfect cell's highest level, moved by r²SCAN's step from its k-point to the true top, and the gap of 3.1 eV is DD-RSH-CAM's by our DFT code. These values leave out spin–orbit coupling, which narrows the ground state's gap by 0.27 eV. DD-RSH-CAM's share of exact exchange falls from 100% at short range to 13% at long range, which is the inverse of the crystal's electronic permittivity, and is half way between at 0.4 Å.", "Only the nearest neighbours are listed, so longer bonds may be left out.", "The remaining notes are on the crystal's structure and ground state.", "The gap in r²SCAN+rVV10 is typically 20 to 30% too narrow, by our tests.", "With spin–orbit coupling a gap in r²SCAN+rVV10 is usually too narrow, so it needn't be nearer the real one than the gap without."], "structure": {"cell": {"a": 5.972, "c": 11.918}, "sites": [["Zn", "2a", 0, 0, 0], ["Zn", "4d", 0, 0.5, 0.25], ["Be", "2b", 0, 0, 0.5], ["Te", "8i", 0.2368, 0.2368, 0.3802]], "relaxed_in": "r²SCAN+rVV10", "starting_structure": "a calculated one from the Alexandria database"}, "values": {"host_band_gap_eV": 3.15, "stable_charges": [2, 1, 0, -1, -2], "transition_levels": [{"charges": "+2/+1", "above_valence_band_eV": 0.95, "below_conduction_band_eV": 2.2}, {"charges": "+1/0", "above_valence_band_eV": 1.25, "below_conduction_band_eV": 1.9}, {"charges": "0/-1", "above_valence_band_eV": 1.81, "below_conduction_band_eV": 1.34}, {"charges": "-1/-2", "above_valence_band_eV": 2.16, "below_conduction_band_eV": 0.98}]}, "ground_state": {"method": "r²SCAN+rVV10", "program": "our DFT code", "energy_above_hull_meV_per_atom": 6, "magnetic_order": "none"}, "notes_on_the_results": {"notes": ["As the Fermi level rises through the gap, the defect's charge goes from +2 to +1, then 0, then −1, then −2. (+2/+1) lies 0.95 eV above the valence-band top and 2.20 eV below the conduction-band bottom. (+1/0) lies 1.25 eV above the valence-band top and 1.90 eV below the conduction-band bottom. (0/−1) lies 1.81 eV above the valence-band top and 1.34 eV below the conduction-band bottom. (−1/−2) lies 2.16 eV above the valence-band top and 0.98 eV below the conduction-band bottom.", "Counting from the valence-band top, the study from r²SCAN+rVV10's energies, in HSE06's gap of 2.8 eV, has (+2/+1) at 0.61 eV; (+1/0) at 0.89 eV; (0/−1) at 1.46 eV; (−1/−2) at 1.77 eV. That puts (+2/+1) 2.17 eV, (+1/0) 1.89 eV, (0/−1) 1.33 eV and (−1/−2) 1.02 eV below HSE06's conduction-band bottom.", "At a charge of −2, it has 1 Be at 2.16 Å and 3 Zn at 2.36 to 2.51 Å, where Te had 1 Be at 2.46 Å and 3 Zn at 2.63 Å, and lies 0.6 Å off the site, and one Zn atom has moved 1.7 Å off its site. At a charge of −1, with one unpaired electron and 60% of the atoms' spin on two Zn and one Be, it has 1 Be at 2.24 Å and 3 Zn at 2.46 to 2.63 Å, where Te had 1 Be at 2.46 Å and 3 Zn at 2.63 Å, and lies 0.5 Å off the site, and one Zn atom has moved 1.3 Å off its site. At a charge of 0, it has 1 Be at 2.26 Å and 3 Zn at 2.54 to 2.81 Å, where Te had 1 Be at 2.46 Å and 3 Zn at 2.63 Å, and lies 0.4 Å off the site, and one Zn atom has moved 1.3 Å off its site. At a charge of +1, with one unpaired electron and 52% of the atoms' spin on one Be and one Zn, it has 1 Be at 2.33 Å and 2 Zn at 2.63 Å, where Te had 1 Be at 2.46 Å and 3 Zn at 2.63 Å (of which 1 Zn is now 3.66 Å away), and lies 0.5 Å off the site. At a charge of +2, it has 1 Be at 2.70 Å and 2 Zn at 2.71 to 2.75 Å, where Te had 1 Be at 2.46 Å and 3 Zn at 2.63 Å (of which 1 Zn is now 3.81 Å away), and lies 0.6 Å off the site."], "on_the_method": {"known_error": "This sort of defect wasn't checked systematically, but donors' levels deeper than 0.1 eV were 0.4 eV from measured ones on average, and anion vacancies' 0.2 eV."}}, "run_times": {"this_property": ["Our DFT code, r²SCAN DFPT permittivity and Born charges with their ground state (8 atoms, 75 k-points, 7×7×7 k-mesh for the density and further k-points of its own for the field's response): 2.1 min on 4 vCPUs (AMD EPYC).", "Our DFT code, RPA@r²SCAN dielectric matrix at one q-point with its ground state (8 atoms, 4 k-points, 886 empty bands, 150 eV screening cutoff): 19 s on 16 vCPUs (AMD EPYC).", "Our DFT code, DD-RSH-CAM single point (8 atoms, 75 k-points): 43 s on 16 vCPUs (AMD EPYC).", "Our DFT code, DD-RSH-CAM's screened stand-in single point with band energies (8 atoms, 75 k-points, bands at 4 k-points): 1.8 min on 16 vCPUs (AMD EPYC).", "Our DFT code, r²SCAN single point, 2 runs (8 atoms): 8 s (200 k-points) and 13 s (75 k-points) on 4 vCPUs.", "Our DFT code, r²SCAN single point with band energies, 2 runs (8 atoms, 75 k-points): 8 s (bands at 25 k-points) and 21 s (bands at 49 k-points) on 4 vCPUs.", "Our DFT code, HSE06 single point with band energies (8 atoms, 75 k-points, bands at 4 k-points): 79 s on 16 vCPUs (AMD EPYC).", "Our DFT code, r²SCAN single point with band energies (8 atoms, 5×5×5 k-mesh, bands at 4 k-points): 10 s on 4 vCPUs (AMD EPYC).", "Our DFT code, r²SCAN DFPT Γ-point phonons, permittivity and Born charges with their ground state (8 atoms, 75 k-points, 7×7×7 k-mesh for the density and further k-points of its own for the field's response): 51 s on 16 vCPUs (AMD EPYC).", "pydefect, finite-size charge corrections, 38 runs: 2 to 4 s each on 4 vCPUs, summing to 86 s.", "Its runs, timed or not, include those on the perfect crystal, and the semilocal search for the defect's structures."]}}